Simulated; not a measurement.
{"formula": "LaAg2InF8", "space_group": "P2/m", "property": "electronic permittivity and Born charges", "method": {"name": "HSE06 perturbation theory, with the ions held, on the structure from r²SCAN", "program": "dft", "known_error": "In our tests of HSE06 on 19 crystals without moments, the electronic permittivity was typically 2% from the measured one, and at worst 35% too low."}, "notes": ["The indices and the reflectance, at normal incidence, hold well below the gap and above the vibrations, and the polarisability is by Clausius and Mossotti's relation. A single permittivity is a mean over directions, and the single index and the reflectance follow from the mean electronic permittivity. The principal indices are listed lowest first, and the birefringence is their spread.", "Tensors have x along a and y in the plane of a and b, and a Born tensor is that of the atom at its site's listed position, with a row for each direction of the field. An element's sites are numbered in the structure's order.", "The structure's stability wasn't tested in HSE06.", "The remaining notes are on the crystal's structure and ground state.", "r²SCAN puts Cu's and Ag's filled d levels too high, so such a compound's gap is typically 1 to 2 eV too narrow, and can close."], "structure": {"cell": {"a": 3.922, "b": 7.697, "c": 5.825, "beta": 91.8}, "sites": [["Ag", "2i", 0, 0.2724, 0], ["La", "1g", 0.5, 0, 0.5], ["In", "1h", 0.5, 0.5, 0.5], ["F", "2m", 0.0046, 0, 0.7367], ["F", "2n", 0.0265, 0.5, 0.2951], ["F", "4o", 0.4772, 0.2721, 0.7172]], "relaxed_in": "r²SCAN", "starting_structure": "a calculated one from the Alexandria database"}, "values": {"electronic_permittivity": 2.53, "refractive_index": 1.59, "principal_refractive_indices": [1.583, 1.592, 1.592], "birefringence": 0.009, "reflectance_below_the_gap": 0.052, "electronic_polarisability_Å3_per_formula_unit": 14.1, "electronic_permittivity_tensor": [[2.53, 0, 0.01], [0, 2.54, 0], [0.01, 0, 2.51]], "born_charges_e": [{"site": "Ag", "mean": 1.39, "tensor": [[1.24, 0, -0.01], [0, 1.28, 0], [-0.03, 0, 1.65]]}, {"site": "La", "mean": 3.97, "tensor": [[4.23, 0, 0.01], [0, 4.23, 0], [0.02, 0, 3.45]]}, {"site": "In", "mean": 3.42, "tensor": [[3.58, 0, 0.03], [0, 3.51, 0], [0.08, 0, 3.16]]}, {"site": "F1", "mean": -1.34, "tensor": [[-1.73, 0, -0.03], [0, -1.03, 0], [-0.02, 0, -1.27]]}, {"site": "F2", "mean": -1.22, "tensor": [[-1.39, 0, -0.08], [0, -1.0, 0], [-0.07, 0, -1.26]]}, {"site": "F3", "mean": -1.26, "tensor": [[-1.02, 0, 0.05], [0.01, -1.56, -0.07], [0.03, -0.03, -1.21]]}]}, "ground_state": {"method": "r²SCAN", "program": "dft", "energy_above_hull_meV_per_atom": 71, "magnetic_order": "none"}, "run_times": {"this_property": ["HSE06 single point (12 atoms, 36 k-points): 19 s on 16 vCPUs (Intel Xeon).", "HSE06 DFPT permittivity and Born charges with their ground state (12 atoms, 36 k-points, further k-points of its own for the field's response): 1.9 min on 16 vCPUs (Intel Xeon).", "Together these used 35 vCPU-minutes."]}}